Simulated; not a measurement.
{"formula": "ZnCoO(PO4)", "space_group": "P-1", "property": "band gap", "method": {"name": "HSE06, without phonons or spin–orbit coupling", "program": "dft", "known_error": "In our tests on 44 magnetic insulators of 3d metals, HSE06 missed the measured gap, mostly an edge of absorption, by 0.7 eV on average, and was usually too wide."}, "notes": ["Whether the gap is direct is judged in the zone of the magnetic cell, which is twice as large as the crystal's primitive cell and folds its bands.", "Excitations within a partly filled d shell can absorb light far below this gap.", "The remaining notes are on the crystal's structure and ground state.", "r²SCAN+U can choose the wrong magnetic order, or give one to a crystal that really has none."], "structure": {"cell": {"a": 5.136, "b": 5.484, "c": 6.833, "alpha": 105.14, "beta": 106.13, "gamma": 100.36}, "sites": [["Zn", "2i", 0.2722, 0.6546, 0.2648], ["Co", "1a", 0, 0, 0], ["Co", "1b", 0, 0, 0.5], ["P", "2i", 0.3277, 0.6402, 0.7603], ["O", "2i", 0.0912, 0.638, 0.8634], ["O", "2i", 0.1086, 0.9468, 0.262], ["O", "2i", 0.2603, 0.7662, 0.5825], ["O", "2i", 0.3356, 0.3528, 0.6562], ["O", "2i", 0.3888, 0.2264, 0.0645]], "relaxed_in": "r²SCAN+U (U = 2.3 eV on Co)", "starting_structure": "a calculated one from the Materials Project"}, "values": {"band_gap_eV": 3.06, "gap_type": "indirect, but nearly direct", "least_direct_gap_eV": 3.08, "sizes_of_the_largest_moments_within_atomic_spheres_μB": {"Co": 3.02}}, "ground_state": {"method": "r²SCAN+U", "program": "dft", "energy_above_hull_meV_per_atom": 49, "band_gap_eV": 1.67, "magnetic_order": "antiferromagnetic", "kind_of_order_is_decided_in_this_method": false}, "notes_on_the_results": {"notes": ["HSE06's result is from a start with the d or f orbitals filled another way.", "From the usual start a spin shrank or turned over, and the run ended 46 meV per atom higher, with no atom moved.", "The remaining notes are on the crystal's structure and ground state.", "The crystal's relaxation began in space group P1 with 16 atoms in the primitive cell, and ended within 0.03 Å of the higher symmetry of space group P-1."]}, "run_times": {"this_property": ["HSE06 single point with band energies, 2 runs (32 atoms, 24 k-points, bands at 6 k-points, spin-polarised): 1.9 to 3.8 min each on 16 vCPUs.", "PBEsol+U single point, 2 runs (32 atoms, 12 k-points, spin-polarised): 17 to 29 s each on 4 vCPUs (Intel Xeon).", "PBEsol+U search for the lowest filling of the orbitals (32 atoms, 12 k-points, spin-polarised, light settings): 91 s on 4 vCPUs (Intel Xeon).", "Together these used 1.7 vCPU-hours."]}}